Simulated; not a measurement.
{"formula": "Ca2B6O11", "space_group": "P2_1/c", "property": "point defect", "of": {"defect": "interstitial H"}, "method": {"name": "DD-RSH-CAM supercell at one k-point, with the atoms held where r²SCAN left them after a search in PBEsol, and corrected for its size", "program": "VASP 6.6.1, with our DFT code for the band gap and the permittivities, and pydefect 0.10.1 for the correction", "known_error": "Hydrogen's levels were 0.13 eV from measured ones on average in eight semiconductors, though in wide gaps it came out deep where a shallow state is also seen."}, "notes": ["Charges from +1 to −1 were calculated, in a supercell of 76 atoms whose images lie 8.6 Å apart. There, at one mean-value k-point, away from Γ, VASP relaxed ten defect structures with PBEsol, and then, with r²SCAN, the best at each charge that the defect held. A relaxation stops, often at its first step in the second functional, once it is predicted to gain under 4 meV more in the first or 8 meV in the second, and that gain is counted. One that runs out of steps may have up to 50 meV left. The size correction (after Kumagai and Oba) uses a static permittivity of 6.6 to 7.3 by axis.", "VASP then ran DD-RSH-CAM on four of the defect's structures and on the perfect cell, with the atoms held. Those are the states that were stable in r²SCAN or might become so, and the hybrid hasn't tested any other charge. The valence-band top is the perfect cell's highest level, moved by r²SCAN's step from its k-point to the true top, and the gap of 10.0 eV is DD-RSH-CAM's by our DFT code. DD-RSH-CAM's share of exact exchange falls from 100% at short range to 36% at long range, which is the inverse of the crystal's electronic permittivity, and is half way between at 0.3 Å.", "Only its likeliest places were calculated, so a lower one may have been missed. Only the nearest neighbours are listed, so longer bonds may be left out.", "In our tests on nine oxides of Zn, Cd or main-group metals, DD-RSH-CAM's gap was always wider than the measured one, by 0.7 eV on average. So this gap may be too wide, and levels may lie nearer one edge or both than is given.", "The remaining notes are on the crystal's structure and ground state.", "The gap in r²SCAN is typically 20 to 30% too narrow, by our tests."], "values": {"host_band_gap_eV": 9.96, "stable_charges": [1, -1], "transition_levels": [{"charges": "+1/-1", "above_valence_band_eV": 5.69, "below_conduction_band_eV": 4.27}]}, "structure": {"cell": {"a": 8.568, "b": 10.724, "c": 8.631, "beta": 111.31}, "sites": [["Ca", "4e", 0.0251, 0.0085, 0.2814], ["Ca", "4e", 0.4157, 0.1615, 0.6406], ["B", "4e", 0.0092, 0.2495, 0.9881], ["B", "4e", 0.196, 0.237, 0.3073], ["B", "4e", 0.24, 0.6157, 0.6212], ["B", "4e", 0.2852, 0.6554, 0.1006], ["B", "4e", 0.287, 0.0635, 0.9599], ["B", "4e", 0.4163, 0.08, 0.267], ["O", "4e", 0.0709, 0.1988, 0.1543], ["O", "4e", 0.0803, 0.6527, 0.6261], ["O", "4e", 0.1142, 0.6351, 0.0287], ["O", "4e", 0.1437, 0.195, 0.4448], ["O", "4e", 0.2199, 0.5506, 0.463], ["O", "4e", 0.2239, 0.1241, 0.8075], ["O", "4e", 0.326, 0.5352, 0.7647], ["O", "4e", 0.3458, 0.7264, 0.6376], ["O", "4e", 0.362, 0.1803, 0.3462], ["O", "4e", 0.3983, 0.5582, 0.1378], ["O", "4e", 0.3997, 0.1189, 0.0959]], "relaxed_in": "r²SCAN", "starting_structure": "a calculated one from the Materials Project"}, "ground_state": {"method": "r²SCAN", "program": "our DFT code", "energy_above_hull_meV_per_atom": 0, "magnetic_order": "none"}, "notes_on_the_results": {"notes": ["As the Fermi level rises through the gap, the defect's charge goes from +1 to −1. (+1/−1) lies 5.69 eV above the valence-band top and 4.27 eV below the conduction-band bottom. It takes more than one electron at once (negative U), and there the charge 0 lies 1.60 eV higher.", "Counting from the valence-band top, the study from r²SCAN's energies, in HSE06's gap of 7.5 eV, has (+1/−1) at 3.79 eV. That puts (+1/−1) 3.73 eV below HSE06's conduction-band bottom.", "At a charge of +1, it has 1 O at 1.00 Å. At a charge of −1, it has 1 B at 1.24 Å."]}, "run_times": {"this_property": ["Our DFT code, r²SCAN DFPT permittivity and Born charges with their ground state (76 atoms, 16 k-points, further k-points of its own for the field's response): 58 s on 16 vCPUs (AMD EPYC).", "Our DFT code, RPA@r²SCAN dielectric matrix at one q-point with its ground state (76 atoms, 1 k-point, 3,082 empty bands, 100 eV screening cutoff): 6.0 min on 16 vCPUs (Intel Xeon).", "Our DFT code, DD-RSH-CAM single point (76 atoms, 8 k-points): 6.1 min on 32 vCPUs (Intel Xeon).", "Our DFT code, r²SCAN single point (76 atoms, 16 k-points): 23 s on 16 vCPUs (Intel Xeon).", "Our DFT code, HSE06 single point (76 atoms, 8 k-points): 2.4 min on 32 vCPUs (Intel Xeon).", "Our DFT code, r²SCAN single point with band energies (76 atoms, 36 k-points, bands at 4 k-points): 23 s on 16 vCPUs (Intel Xeon).", "Our DFT code, r²SCAN DFPT Γ-point phonons, permittivity and Born charges with their ground state (76 atoms, 16 k-points, further k-points of its own for the field's response): 12 min on 16 vCPUs (Intel Xeon).", "pydefect, finite-size charge corrections, 19 runs: 1 to 5 s each on 4 vCPUs, summing to 54 s.", "Its runs, timed or not, include those on the perfect crystal, and the semilocal search for the defect's structures."]}}